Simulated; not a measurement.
{"formula": "Hg2ZnS3", "space_group": "P3m1", "property": "Seebeck coefficient against doping and temperature", "of": {"carriers": "holes"}, "method": {"name": "Boltzmann equation at a constant relaxation time, on r²SCAN's bands with spin–orbit coupling", "program": "The DFT code and BoltzTraP2 26.3.1", "known_error": "In our tests on 18 doped crystals with gaps under 1 eV in r²SCAN, it missed 76 measured coefficients by 24 μV/K in the median, and nine in ten by under 100. Our checks add no k-points between the lines that a note describes, so a value can occasionally be off by several times what they show, above all where many bands cross near an edge, as in a supercell."}, "notes": ["The undoped values hang on the gap, and the coefficient above all on the assumption that electrons and holes have the same relaxation time. At 300 K they hold only for a perfect crystal, since a real one's defects can outnumber so few carriers.", "Each mass is that of one parabolic band with as many holes and the same conductivity or Seebeck coefficient. Those are of the holes alone, and count the undoped crystal's own among them.", "The values without an axis are for grains of all orientations side by side.", "While one sign of carrier conducts, the coefficient depends on how the relaxation time changes with energy, and not on its length. The second set of values has scattering in proportion to the density of states, which in doped crystals missed measurements by more, nearly always falling short, and sometimes had the wrong sign.", "The highest power factor is sought among the dopings of 10¹⁷ to 10²¹ per cm³ that give the coefficient the carriers' own sign, and leave the Fermi level within 0.5 eV of the gap.", "Doping only moves the Fermi level in the static crystal's bands, which is crude at 10²¹ per cm³. Phonon drag and polarons are left out, and whether the crystal can be so doped or so heated isn't calculated."], "caution": "Some of these results are doubtful; see the notes after them.", "structure": {"cell": {"a": 4.041, "c": 10.07}, "sites": [["Hg", "1a", 0, 0, 0], ["Hg", "1b", "1/3", "2/3", 0.3522], ["Zn", "1c", "2/3", "1/3", 0.67], ["S", "1a", 0, 0, 0.2503], ["S", "1b", "1/3", "2/3", 0.6041], ["S", "1c", "2/3", "1/3", 0.9]], "relaxed_in": "r²SCAN", "starting_structure": "a calculated one from the Alexandria database"}, "values": {"net_doping_per_cm3": [1e+18, 1e+19, 1e+20, 1e+21], "seebeck_coefficient_microvolt_per_K": {"300 K": [551, 355, 170, 40], "600 K": [-13, 416, 246, 84], "900 K": [-142, 134, 289, 124]}, "seebeck_coefficient_with_scattering_by_density_of_states_microvolt_per_K": {"300 K": [446, 290, 123, 26], "600 K": [-316, -244, 180, 55], "900 K": [-170, -244, -63, 80]}, "seebeck_coefficient_by_axis_microvolt_per_K": {"a": {"300 K": [553, 356, 172, 40], "600 K": [51, 423, 248, 81], "900 K": [-111, 187, 290, 120]}, "c": {"300 K": [539, 343, 153, 45], "600 K": [-236, 356, 233, 111], "900 K": [-222, -100, 284, 163]}}, "conductivity_over_relaxation_time_1e18_per_ohm_m_s": {"300 K": [0.033, 0.33, 3.1, 23], "600 K": [0.091, 0.29, 2.8, 22], "900 K": [0.66, 0.48, 2.5, 22]}, "conductivity_over_relaxation_time_by_axis_1e18_per_ohm_m_s": {"a": {"300 K": [0.044, 0.44, 4.2, 32], "600 K": [0.11, 0.39, 3.8, 31], "900 K": [0.71, 0.59, 3.4, 29]}, "c": {"300 K": [0.011, 0.11, 1.0, 5.2], "600 K": [0.061, 0.089, 0.78, 5.8], "900 K": [0.56, 0.27, 0.73, 6.5]}}, "undoped_seebeck_coefficient_microvolt_per_K": {"300 K": -472, "600 K": -229, "900 K": -158}, "undoped_seebeck_coefficient_with_scattering_by_density_of_states_microvolt_per_K": {"300 K": -543, "600 K": -246, "900 K": -158}, "undoped_seebeck_coefficient_by_axis_microvolt_per_K": {"a": {"300 K": -441, "600 K": -203, "900 K": -133}, "c": {"300 K": -555, "600 K": -294, "900 K": -220}}, "undoped_conductivity_over_relaxation_time_1e18_per_ohm_m_s": {"300 K": 0.0019, "600 K": 0.15, "900 K": 0.73}, "undoped_conductivity_over_relaxation_time_by_axis_1e18_per_ohm_m_s": {"a": {"300 K": 0.0021, "600 K": 0.16, "900 K": 0.78}, "c": {"300 K": 0.0016, "600 K": 0.13, "900 K": 0.64}}, "undoped_carriers_of_each_sign_per_cm3": {"300 K": 4700000000000000.0, "600 K": 4.6e+17, "900 K": 2.8e+18}, "fermi_level_below_the_valence_band_top_eV": {"300 K": [-0.1, -0.04, 0.04, 0.21], "600 K": [-0.25, -0.14, -0.01, 0.2], "900 K": [-0.34, -0.25, -0.07, 0.18]}, "conductivity_mass_in_electron_masses": {"300 K": [0.85, 0.85, 0.9, 1.2], "600 K": [0.99, 0.99, 1.0, 1.3], "900 K": [1.1, 1.1, 1.1, 1.3]}, "seebeck_mass_in_electron_masses": {"300 K": [1.6, 1.6, 1.6, 1.3], "600 K": [1.5, 1.5, 1.5, 1.5], "900 K": [1.5, 1.5, 1.5, 1.6]}, "highest_power_factor_over_relaxation_time_1e10_W_per_m_K2_s": {"300 K": 9.3, "600 K": 20, "900 K": 34}, "doping_at_that_power_factor_per_cm3": {"300 K": 1e+20, "600 K": 3e+20, "900 K": 7e+20}, "seebeck_coefficient_at_that_power_factor_microvolt_per_K": {"300 K": 151, "600 K": 160, "900 K": 148}, "gap_of_these_bands_eV": 0.35}, "ground_state": {"method": "r²SCAN", "program": "dft", "energy_above_hull_meV_per_atom": 55, "magnetic_order": "none"}, "notes_on_the_results": {"notes": ["The undoped crystal's own electrons and holes change the coefficient by 10 μV/K or more up to 10¹⁹ per cm³ at 600 K and up to 10¹⁹ at 900 K, and the second set's often at heavier doping and lower temperature too. Those values, of which some even have their sign reversed, hang on the gap, and on giving electrons and holes the same relaxation time. r²SCAN usually makes a gap too narrow. HSE06 gives these bands a gap of 0.97 eV.", "The bands have a gap of 0.35 eV, against a gap of 0.38 eV without spin–orbit coupling.", "Within 0.3 eV of their top, the valence bands have maxima at Γ (one valley), at Γ (one valley, 0.03 eV lower) and at Γ (one valley, in one spin–orbit branch, 0.30 eV lower). Where the coupling parts the spins, a valley that is named for a point may lie beside it.", "The sums count the calculated bands' states within 1.2 eV of the band edges, with BoltzTraP2's limit on the Fermi function's argument (fd._FD_XMAX) set to 60. For the second set, our script finds the mean squared velocity at each energy in bins of 0.005 meV, on up to eight randomly shifted k-meshes.", "BoltzTraP2 interpolated the bands from 362 k-points that symmetry leaves distinct, and misses further points near the edges by about 1 meV. The crystal's lattice planes lie up to 10.1 Å apart, so each k-point near a band edge was put on a line of 12 across the zone, at right angles to those planes. As a check, the sums were repeated with lines of half as many, and with a Fourier series that is smoother from one line to the next, each time with other random shifts. That changes the given tables of Seebeck coefficients and conductivities by 4% or less, with a coefficient's size taken as at least 86 μV/K and at most 500.", "The remaining notes are on the crystal's structure and ground state.", "In r²SCAN, a gap as narrow as this crystal's is often half the real one, or less."]}, "run_times": {"this_property": ["r²SCAN+SOC single point with band energies, 3 runs (6 atoms, 144 k-points): from 8 s (bands at 31 k-points) to 10 s (bands at 70 k-points) on 16 vCPUs (AMD EPYC), summing to 26 s.", "r²SCAN+SOC single point with band energies (6 atoms, 144 k-points, bands at 16 k-points): 36 s on 4 vCPUs (Intel Xeon).", "r²SCAN+SOC single point with band energies (6 atoms, 144 k-points, bands at 218 k-points): 2.0 min on 4 vCPUs (Intel Xeon).", "BoltzTraP2, band interpolation and Boltzmann transport, 3 runs (6 atoms, 12 bands): from 16 s to 25 s (both of those: 362 irreducible k-points) on 4 vCPUs (AMD EPYC), summing to 63 s.", "BoltzTraP2, band interpolation and search for valleys (6 atoms, 12 bands, 150 irreducible k-points): 11 s on 4 vCPUs (Intel Xeon).", "Together these used 22 vCPU-minutes."]}}